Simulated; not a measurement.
{"material": "amorphous Zr₀.₈Ta₀.₂O₂.₁ on GaN", "family": "amorphous insulators on GaN and silicon carbide", "design": {"channel": "GaN", "host": "Zr", "guest": "Ta", "share": 0.2, "nitrogen": 0}, "what": "one periodic stack of amorphous Zr₀.₈Ta₀.₂O₂.₁ and GaN(0001), with two interfaces", "formula": "Ga120Ta6Zr24H18N120O72", "method": "Quenched from the melt with the learned potential PET-MAD, and partly relaxed in r²SCAN with the channel's inner planes held. The barriers use this stack's line-up, HSE06 edges for the channel, and dielectric-dependent PBE0 edges for the vibrating glass. The channel is two mirrored halves, whose backs are capped with hydrogen and face each other across a gap.", "check_against_measurements": {"summary": "Barriers for holes were compared with 18 photoemission values from three groups, mostly of simple oxides on GaN. A change of insulator within one group's values was 0.63 eV off, against 1.03 eV for predicting no change, but among the metal oxides alone it was hardly better than predicting no change. Barriers for electrons failed the same check (1.6 eV off, no better than no change), and oxynitrides, the interface's own dipole and the other properties are unchecked.", "properties": {"barrier for holes": {"bar": "missed, with an error in a change of 0.63 eV, where 0.5 was allowed and predicting no change gives 1.03", "least_change_taken_as_resolved": "0.65 eV"}}, "failed": {"barrier for electrons": "an error in a change of 1.63 eV, against a bar of 0.50 and 1.60 for predicting no change"}}, "known_limit": "Against 12 measured cases on GaN and SiC, ten of this method's conduction edges were within about 0.8 eV, as often high as low. MgO's was about 3 eV too low, and that of an oxide of Al and Ti 1.5 eV too high. So a change in the barrier for electrons between insulators was no better than predicting none.", "caveats": ["By our own rule, a cell is partly crystallised if its cations' strongest Bragg peak is over half a perfect crystal's. Glassy ones have 0.15 to 0.4 of it, and some lie between.", "The hybrid's gaps of these glasses can miss those of real films by about 2 eV either way. Silica's is 9.9 eV against a measured 8.9 (Afanas'ev and Stesmans, 2000), and MgO's barriers on GaN are 2.3 eV for holes and 0.1 for electrons, against a measured 1.2 and 2.8 (Supardan and colleagues, 2019)."], "against_photoemission": "This very pair wasn't compared. In the check's ZrO₂ on GaN, the insulator's conduction edge over the channel's valence edge is 0.32 eV below one group's measured value, and the barrier for holes is 0.75 eV above one group's measured value. This design may miss by another amount.", "quench_ps": 13.8, "partly_crystallised": false, "strongest_bragg_peak_of_the_cations": 0.279, "barriers_ev": {"electrons": 1.297, "holes": 1.099}, "r2scan_gap_at_one_k_point_ev": 2.337, "largest_force_left_ev_angstrom": 0.128, "structure_from_learned_potential": {"lattice_angstrom": [[9.567, 5.524, 0.0], [-9.567, 5.524, 0.0], [0.0, 0.0, 43.909]], "sites_fractional": [["Ga", 0.0013, 0.4998, 0.6379], ["Ga", 0.1664, 0.835, 0.6395], ["Ga", 0.9967, 0.9984, 0.637], ["Ga", 0.1694, 0.3354, 0.6386], ["Ga", 0.3327, 0.6674, 0.6388], ["Ga", 0.3304, 0.1651, 0.6391], ["Ga", 0.5, 0.4974, 0.6382], ["Ga", 0.6668, 0.8298, 0.6372], ["Ga", 0.505, 0.0015, 0.6402], ["Ga", 0.6629, 0.3318, 0.638], ["Ga", 0.8337, 0.6667, 0.6397], ["Ga", 0.8353, 0.1658, 0.6381], ["N", 0.1663, 0.6685, 0.6244], ["N", 0.3359, 0.0001, 0.6255], ["N", 0.1654, 0.1664, 0.6245], ["N", 0.3353, 0.5021, 0.624], ["N", 0.5002, 0.8331, 0.6248], ["N", 0.496, 0.3295, 0.6237], ["N", 0.6667, 0.6615, 0.6236], ["N", 0.8307, 0.9988, 0.623], ["N", 0.6689, 0.1685, 0.6243], ["N", 0.8329, 0.4993, 0.6249], ["N", 0.0001, 0.8312, 0.6239], ["N", 0.0018, 0.334, 0.6239], ["Ga", 0.1668, 0.6672, 0.5799], ["Ga", 0.3339, 0.0001, 0.5805], ["Ga", 0.1668, 0.167, 0.5799], ["Ga", 0.3338, 0.5005, 0.5798], ["Ga", 0.5, 0.8335, 0.5801], ["Ga", 0.4993, 0.3328, 0.5796], ["Ga", 0.6668, 0.6655, 0.5796], ["Ga", 0.833, 1.0, 0.5792], ["Ga", 0.6669, 0.1668, 0.5799], ["Ga", 0.8332, 0.5002, 0.5801], ["Ga", 0.9999, 0.8323, 0.5798], ["Ga", 0.0002, 0.3333, 0.5797], ["N", 0.0, 0.5, 0.5653], ["N", 0.1667, 0.8333, 0.5653], ["N", 0.0, 0.0, 0.5653], ["N", 0.1667, 0.3333, 0.5653], ["N", 0.3333, 0.6667, 0.5653], ["N", 0.3333, 0.1667, 0.5653], ["N", 0.5, 0.5, 0.5653], ["N", 0.6667, 0.8333, 0.5653], ["N", 0.5, 0.0, 0.5653], ["N", 0.6667, 0.3333, 0.5653], ["N", 0.8333, 0.6667, 0.5653], ["N", 0.8333, 0.1667, 0.5653], ["Ga", 0.0, 0.5, 0.5207], ["Ga", 0.1667, 0.8333, 0.5207], ["Ga", 0.0, 0.0, 0.5207], ["Ga", 0.1667, 0.3333, 0.5207], ["Ga", 0.3333, 0.6667, 0.5207], ["Ga", 0.3333, 0.1667, 0.5207], ["Ga", 0.5, 0.5, 0.5207], ["Ga", 0.6667, 0.8333, 0.5207], ["Ga", 0.5, 0.0, 0.5207], ["Ga", 0.6667, 0.3333, 0.5207], ["Ga", 0.8333, 0.6667, 0.5207], ["Ga", 0.8333, 0.1667, 0.5207], ["N", 0.1667, 0.6667, 0.5061], ["N", 0.3333, 1.0, 0.5061], ["N", 0.1667, 0.1667, 0.5061], ["N", 0.3333, 0.5, 0.5061], ["N", 0.5, 0.8333, 0.5061], ["N", 0.5, 0.3333, 0.5061], ["N", 0.6667, 0.6667, 0.5061], ["N", 0.8333, 1.0, 0.5061], ["N", 0.6667, 0.1667, 0.5061], ["N", 0.8333, 0.5, 0.5061], ["N", 0.0, 0.8333, 0.5061], ["N", 1.0, 0.3333, 0.5061], ["Ga", 0.1667, 0.6667, 0.4616], ["Ga", 0.3333, 1.0, 0.4616], ["Ga", 0.1667, 0.1667, 0.4616], ["Ga", 0.3333, 0.5, 0.4616], ["Ga", 0.5, 0.8333, 0.4616], ["Ga", 0.5, 0.3333, 0.4616], ["Ga", 0.6667, 0.6667, 0.4616], ["Ga", 0.8333, 1.0, 0.4616], ["Ga", 0.6667, 0.1667, 0.4616], ["Ga", 0.8333, 0.5, 0.4616], ["Ga", 0.0, 0.8333, 0.4616], ["Ga", 1.0, 0.3333, 0.4616], ["N", 0.0, 0.5, 0.447], ["N", 0.1667, 0.8333, 0.447], ["N", 0.0, 0.0, 0.447], ["N", 0.1667, 0.3333, 0.447], ["N", 0.3333, 0.6667, 0.447], ["N", 0.3333, 0.1667, 0.447], ["N", 0.5, 0.5, 0.447], ["N", 0.6667, 0.8333, 0.447], ["N", 0.5, 0.0, 0.447], ["N", 0.6667, 0.3333, 0.447], ["N", 0.8333, 0.6667, 0.447], ["N", 0.8333, 0.1667, 0.447], ["Ga", 0.0, 0.5, 0.4024], ["Ga", 0.1667, 0.8333, 0.4024], ["Ga", 0.0, 0.0, 0.4024], ["Ga", 0.1667, 0.3333, 0.4024], ["Ga", 0.3333, 0.6667, 0.4024], ["Ga", 0.3333, 0.1667, 0.4024], ["Ga", 0.5, 0.5, 0.4024], ["Ga", 0.6667, 0.8333, 0.4024], ["Ga", 0.5, 0.0, 0.4024], ["Ga", 0.6667, 0.3333, 0.4024], ["Ga", 0.8333, 0.6667, 0.4024], ["Ga", 0.8333, 0.1667, 0.4024], ["N", 0.1667, 0.6667, 0.3878], ["N", 0.3333, 1.0, 0.3878], ["N", 0.1667, 0.1667, 0.3878], ["N", 0.3333, 0.5, 0.3878], ["N", 0.5, 0.8333, 0.3878], ["N", 0.5, 0.3333, 0.3878], ["N", 0.6667, 0.6667, 0.3878], ["N", 0.8333, 1.0, 0.3878], ["N", 0.6667, 0.1667, 0.3878], ["N", 0.8333, 0.5, 0.3878], ["N", 0.0, 0.8333, 0.3878], ["N", 1.0, 0.3333, 0.3878], ["H", 0.3333, 1.0, 0.3646], ["H", 0.1667, 0.1667, 0.3646], ["H", 0.3333, 0.5, 0.3646], ["H", 0.5, 0.8333, 0.3646], ["H", 0.6667, 0.6667, 0.3646], ["H", 0.6667, 0.1667, 0.3646], ["H", 0.8333, 0.5, 0.3646], ["H", 0.0, 0.8333, 0.3646], ["H", 1.0, 0.3333, 0.3646], ["Ga", 0.0026, 0.4977, 0.9997], ["Ga", 0.1742, 0.8341, 0.0025], ["Ga", 0.0056, 0.9979, 0.0023], ["Ga", 0.1776, 0.3416, 0.9995], ["Ga", 0.3428, 0.6719, 0.998], ["Ga", 0.3387, 0.1669, 0.0012], ["Ga", 0.5066, 0.5017, 0.9975], ["Ga", 0.6703, 0.8371, 0.9981], ["Ga", 0.5043, 0.0024, 0.0009], ["Ga", 0.6692, 0.3324, 0.0022], ["Ga", 0.8421, 0.6675, 0.9992], ["Ga", 0.8427, 0.1673, 0.9996], ["N", 0.1716, 0.6636, 0.0135], ["N", 0.3391, 0.0017, 0.0161], ["N", 0.1718, 0.1703, 0.0135], ["N", 0.343, 0.5062, 0.0142], ["N", 0.5055, 0.8367, 0.0145], ["N", 0.5038, 0.3363, 0.0149], ["N", 0.6738, 0.6703, 0.0122], ["N", 0.8379, 0.9993, 0.0146], ["N", 0.6748, 0.1671, 0.0144], ["N", 0.8368, 0.4993, 0.0149], ["N", 0.0053, 0.8317, 0.0161], ["N", 0.0072, 0.3342, 0.0146], ["Ga", 0.1676, 0.6654, 0.0586], ["Ga", 0.3343, 0.0004, 0.0599], ["Ga", 0.1675, 0.1678, 0.0589], ["Ga", 0.3351, 0.5014, 0.0585], ["Ga", 0.5007, 0.8333, 0.0588], ["Ga", 0.5004, 0.3346, 0.0592], ["Ga", 0.6675, 0.6672, 0.0578], ["Ga", 0.8331, 0.9997, 0.059], ["Ga", 0.668, 0.1665, 0.0591], ["Ga", 0.8342, 0.5004, 0.0592], ["Ga", 0.0, 0.8325, 0.0598], ["Ga", 0.001, 0.3334, 0.0589], ["N", 0.0, 0.5, 0.0737], ["N", 0.1667, 0.8333, 0.0737], ["N", 0.0, 0.0, 0.0737], ["N", 0.1667, 0.3333, 0.0737], ["N", 0.3333, 0.6667, 0.0737], ["N", 0.3333, 0.1667, 0.0737], ["N", 0.5, 0.5, 0.0737], ["N", 0.6667, 0.8333, 0.0737], ["N", 0.5, 0.0, 0.0737], ["N", 0.6667, 0.3333, 0.0737], ["N", 0.8333, 0.6667, 0.0737], ["N", 0.8333, 0.1667, 0.0737], ["Ga", 0.0, 0.5, 0.1183], ["Ga", 0.1667, 0.8333, 0.1183], ["Ga", 0.0, 0.0, 0.1183], ["Ga", 0.1667, 0.3333, 0.1183], ["Ga", 0.3333, 0.6667, 0.1183], ["Ga", 0.3333, 0.1667, 0.1183], ["Ga", 0.5, 0.5, 0.1183], ["Ga", 0.6667, 0.8333, 0.1183], ["Ga", 0.5, 0.0, 0.1183], ["Ga", 0.6667, 0.3333, 0.1183], ["Ga", 0.8333, 0.6667, 0.1183], ["Ga", 0.8333, 0.1667, 0.1183], ["N", 0.1667, 0.6667, 0.1329], ["N", 0.3333, 1.0, 0.1329], ["N", 0.1667, 0.1667, 0.1329], ["N", 0.3333, 0.5, 0.1329], ["N", 0.5, 0.8333, 0.1329], ["N", 0.5, 0.3333, 0.1329], ["N", 0.6667, 0.6667, 0.1329], ["N", 0.8333, 1.0, 0.1329], ["N", 0.6667, 0.1667, 0.1329], ["N", 0.8333, 0.5, 0.1329], ["N", 0.0, 0.8333, 0.1329], ["N", 1.0, 0.3333, 0.1329], ["Ga", 0.1667, 0.6667, 0.1774], ["Ga", 0.3333, 1.0, 0.1774], ["Ga", 0.1667, 0.1667, 0.1774], ["Ga", 0.3333, 0.5, 0.1774], ["Ga", 0.5, 0.8333, 0.1774], ["Ga", 0.5, 0.3333, 0.1774], ["Ga", 0.6667, 0.6667, 0.1774], ["Ga", 0.8333, 1.0, 0.1774], ["Ga", 0.6667, 0.1667, 0.1774], ["Ga", 0.8333, 0.5, 0.1774], ["Ga", 0.0, 0.8333, 0.1774], ["Ga", 1.0, 0.3333, 0.1774], ["N", 0.0, 0.5, 0.192], ["N", 0.1667, 0.8333, 0.192], ["N", 0.0, 0.0, 0.192], ["N", 0.1667, 0.3333, 0.192], ["N", 0.3333, 0.6667, 0.192], ["N", 0.3333, 0.1667, 0.192], ["N", 0.5, 0.5, 0.192], ["N", 0.6667, 0.8333, 0.192], ["N", 0.5, 0.0, 0.192], ["N", 0.6667, 0.3333, 0.192], ["N", 0.8333, 0.6667, 0.192], ["N", 0.8333, 0.1667, 0.192], ["Ga", 0.0, 0.5, 0.2366], ["Ga", 0.1667, 0.8333, 0.2366], ["Ga", 0.0, 0.0, 0.2366], ["Ga", 0.1667, 0.3333, 0.2366], ["Ga", 0.3333, 0.6667, 0.2366], ["Ga", 0.3333, 0.1667, 0.2366], ["Ga", 0.5, 0.5, 0.2366], ["Ga", 0.6667, 0.8333, 0.2366], ["Ga", 0.5, 0.0, 0.2366], ["Ga", 0.6667, 0.3333, 0.2366], ["Ga", 0.8333, 0.6667, 0.2366], ["Ga", 0.8333, 0.1667, 0.2366], ["N", 0.1667, 0.6667, 0.2512], ["N", 0.3333, 1.0, 0.2512], ["N", 0.1667, 0.1667, 0.2512], ["N", 0.3333, 0.5, 0.2512], ["N", 0.5, 0.8333, 0.2512], ["N", 0.5, 0.3333, 0.2512], ["N", 0.6667, 0.6667, 0.2512], ["N", 0.8333, 1.0, 0.2512], ["N", 0.6667, 0.1667, 0.2512], ["N", 0.8333, 0.5, 0.2512], ["N", 0.0, 0.8333, 0.2512], ["N", 1.0, 0.3333, 0.2512], ["H", 0.3333, 1.0, 0.2744], ["H", 0.1667, 0.1667, 0.2744], ["H", 0.3333, 0.5, 0.2744], ["H", 0.5, 0.8333, 0.2744], ["H", 0.6667, 0.6667, 0.2744], ["H", 0.6667, 0.1667, 0.2744], ["H", 0.8333, 0.5, 0.2744], ["H", 0.0, 0.8333, 0.2744], ["H", 1.0, 0.3333, 0.2744], ["O", 0.9994, 0.5029, 0.681], ["O", 0.1729, 0.5052, 0.7282], ["O", 0.3671, 0.4065, 0.8919], ["Zr", 0.4604, 0.6943, 0.8292], ["Zr", 0.8286, 0.4885, 0.708], ["Zr", 0.2343, 0.0015, 0.716], ["O", 0.4034, 0.212, 0.9024], ["O", 0.8155, 0.3, 0.7235], ["O", 0.7311, 0.1879, 0.8389], ["O", 0.1098, 0.2708, 0.8596], ["O", 0.151, 0.9794, 0.905], ["O", 0.8373, 0.6653, 0.6831], ["O", 0.7217, 0.6405, 0.8476], ["O", 0.2852, 0.6683, 0.8505], ["O", 0.1954, 0.7852, 0.7929], ["O", 0.1761, 0.5147, 0.9061], ["Zr", 0.0122, 0.3192, 0.7083], ["Zr", 0.7187, 0.1756, 0.8835], ["O", 0.9736, 0.4581, 0.9579], ["O", 0.5011, 0.5034, 0.9557], ["O", 0.4782, 0.6831, 0.7342], ["Zr", 0.21, 0.1826, 0.8835], ["O", 0.3638, 0.4898, 0.821], ["Zr", 0.7006, 0.5628, 0.7744], ["O", 0.5083, 0.0184, 0.9584], ["Ta", 0.4998, 0.1686, 0.9346], ["Zr", 0.6844, 0.0873, 0.7126], ["O", 0.8555, 0.1686, 0.6798], ["Zr", 0.3549, 0.5216, 0.7086], ["O", 0.6549, 0.8447, 0.8404], ["Zr", 0.1678, 0.6765, 0.71], ["O", 0.315, 0.6587, 0.6808], ["O", 0.8903, 0.3479, 0.9025], ["O", 0.2004, 0.3872, 0.9576], ["Zr", 0.6284, 0.8248, 0.7589], ["O", 0.2862, 0.861, 0.734], ["Zr", 0.827, 0.4767, 0.9317], ["O", 0.6764, 0.8752, 0.9561], ["O", 0.5783, 0.9868, 0.7518], ["Zr", 0.6551, 0.2802, 0.8117], ["O", 0.4631, 0.1082, 0.7988], ["O", 0.3073, 0.8083, 0.9045], ["Ta", 0.1752, 0.6612, 0.8846], ["O", 0.286, 0.1734, 0.8421], ["O", 0.655, 0.4469, 0.7332], ["Zr", 0.3785, 0.537, 0.9293], ["Ta", 0.8339, 0.8348, 0.7032], ["O", 0.1727, 0.84, 0.6823], ["O", 0.4588, 0.8008, 0.7928], ["Zr", 0.5527, 0.4062, 0.8837], ["O", 0.4772, 0.4692, 0.6801], ["O", 0.0389, 0.1611, 0.9128], ["O", 0.3256, 0.1632, 0.682], ["O", 0.0569, 0.4703, 0.8091], ["Zr", 0.8878, 0.7171, 0.8753], ["O", 0.6863, 0.8015, 0.6775], ["O", 0.0227, 0.196, 0.7383], ["O", 0.6542, 0.3083, 0.9058], ["O", 0.0276, 0.9316, 0.7298], ["O", 0.8802, 0.6582, 0.9581], ["O", 0.9972, 0.9605, 0.9606], ["O", 0.4461, 0.151, 0.7289], ["O", 0.8452, 0.9482, 0.7876], ["Zr", 0.158, 0.3726, 0.8223], ["Zr", 0.3392, 0.2142, 0.7989], ["O", 0.945, 0.8931, 0.8486], ["O", 0.495, 0.7054, 0.9025], ["O", 0.6592, 0.3231, 0.9594], ["Ta", 0.0525, 0.8485, 0.9352], ["O", 0.3616, 0.1608, 0.96], ["O", 0.228, 0.0635, 0.7659], ["O", 0.5331, 0.3757, 0.7905], ["Ta", 0.4853, 0.3174, 0.7088], ["Zr", 0.5135, 0.8688, 0.9252], ["O", 0.9767, 0.9675, 0.6776], ["O", 0.5242, 0.0498, 0.9028], ["O", 0.5461, 0.0181, 0.6809], ["O", 0.7459, 0.7205, 0.7405], ["O", 0.8801, 0.7147, 0.7968], ["Zr", 0.8575, 0.9877, 0.9305], ["O", 0.1541, 0.2257, 0.7934], ["O", 0.6187, 0.6814, 0.7935], ["O", 0.9881, 0.618, 0.7336], ["Zr", 0.3817, 0.9227, 0.7761], ["O", 0.8047, 0.4565, 0.7915], ["O", 0.7279, 0.0106, 0.9014], ["Zr", 0.017, 0.6265, 0.8062], ["O", 0.5971, 0.3391, 0.8472], ["O", 0.382, 0.6985, 0.9563], ["Ta", 0.7933, 0.8145, 0.8222], ["O", 0.8792, 0.8333, 0.9106], ["O", 0.7706, 0.958, 0.7252], ["Zr", 0.0297, 0.0581, 0.7642], ["O", 0.8829, 0.1651, 0.9581], ["O", 0.0286, 0.6629, 0.8523], ["O", 0.6465, 0.345, 0.68], ["O", 0.0139, 0.6738, 0.909], ["O", 0.7345, 0.5566, 0.902], ["Zr", 0.0283, 0.3277, 0.9311], ["O", 0.3713, 0.3646, 0.7318], ["O", 0.1732, 0.355, 0.6803], ["O", 0.184, 0.8485, 0.9609]]}, "structure_after_r2scan": {"lattice_angstrom": [[9.567, 5.524, 0.0], [-9.567, 5.524, 0.0], [0.0, 0.0, 43.909]], "sites_fractional": [["Ga", 0.9963, 0.4983, 0.6381], ["Ga", 0.162, 0.8332, 0.6395], ["Ga", 0.9943, 0.9961, 0.6396], ["Ga", 0.1647, 0.3336, 0.6387], ["Ga", 0.3278, 0.6666, 0.639], ["Ga", 0.3257, 0.1636, 0.6386], ["Ga", 0.4949, 0.4957, 0.6383], ["Ga", 0.6641, 0.8299, 0.6374], ["Ga", 0.5013, 0.9998, 0.6403], ["Ga", 0.6571, 0.329, 0.6383], ["Ga", 0.8291, 0.6649, 0.64], ["Ga", 0.8317, 0.164, 0.6383], ["N", 0.1615, 0.6668, 0.6244], ["N", 0.3323, 0.9985, 0.6256], ["N", 0.1601, 0.1642, 0.6247], ["N", 0.3307, 0.501, 0.6242], ["N", 0.497, 0.8317, 0.6249], ["N", 0.4919, 0.3284, 0.6236], ["N", 0.6628, 0.6608, 0.6241], ["N", 0.8306, 0.9979, 0.6237], ["N", 0.6656, 0.1669, 0.6245], ["N", 0.8277, 0.4974, 0.6252], ["N", 0.9954, 0.8298, 0.6244], ["N", 0.9976, 0.3331, 0.6241], ["Ga", 0.1661, 0.667, 0.58], ["Ga", 0.3336, 0.9998, 0.5805], ["Ga", 0.1655, 0.1663, 0.5801], ["Ga", 0.3331, 0.5004, 0.5799], ["Ga", 0.4995, 0.8333, 0.5802], ["Ga", 0.4988, 0.3327, 0.5796], ["Ga", 0.6665, 0.6656, 0.5798], ["Ga", 0.8336, 0.0, 0.5797], ["Ga", 0.6666, 0.1667, 0.5801], ["Ga", 0.8326, 0.5001, 0.5803], ["Ga", 0.9993, 0.8327, 0.5801], ["Ga", 0.9998, 0.3333, 0.5798], ["N", 0.0, 0.5, 0.5653], ["N", 0.1667, 0.8333, 0.5653], ["N", 0.0, 0.0, 0.5653], ["N", 0.1667, 0.3333, 0.5653], ["N", 0.3333, 0.6667, 0.5653], ["N", 0.3333, 0.1667, 0.5653], ["N", 0.5, 0.5, 0.5653], ["N", 0.6667, 0.8333, 0.5653], ["N", 0.5, 0.0, 0.5653], ["N", 0.6667, 0.3333, 0.5653], ["N", 0.8333, 0.6667, 0.5653], ["N", 0.8333, 0.1667, 0.5653], ["Ga", 0.0, 0.5, 0.5207], ["Ga", 0.1667, 0.8333, 0.5207], ["Ga", 0.0, 0.0, 0.5207], ["Ga", 0.1667, 0.3333, 0.5207], ["Ga", 0.3333, 0.6667, 0.5207], ["Ga", 0.3333, 0.1667, 0.5207], ["Ga", 0.5, 0.5, 0.5207], ["Ga", 0.6667, 0.8333, 0.5207], ["Ga", 0.5, 0.0, 0.5207], ["Ga", 0.6667, 0.3333, 0.5207], ["Ga", 0.8333, 0.6667, 0.5207], ["Ga", 0.8333, 0.1667, 0.5207], ["N", 0.1667, 0.6667, 0.5061], ["N", 0.3333, 1.0, 0.5061], ["N", 0.1667, 0.1667, 0.5061], ["N", 0.3333, 0.5, 0.5061], ["N", 0.5, 0.8333, 0.5061], ["N", 0.5, 0.3333, 0.5061], ["N", 0.6667, 0.6667, 0.5061], ["N", 0.8333, 1.0, 0.5061], ["N", 0.6667, 0.1667, 0.5061], ["N", 0.8333, 0.5, 0.5061], ["N", 0.0, 0.8333, 0.5061], ["N", 1.0, 0.3333, 0.5061], ["Ga", 0.1667, 0.6667, 0.4616], ["Ga", 0.3333, 1.0, 0.4616], ["Ga", 0.1667, 0.1667, 0.4616], ["Ga", 0.3333, 0.5, 0.4616], ["Ga", 0.5, 0.8333, 0.4616], ["Ga", 0.5, 0.3333, 0.4616], ["Ga", 0.6667, 0.6667, 0.4616], ["Ga", 0.8333, 1.0, 0.4616], ["Ga", 0.6667, 0.1667, 0.4616], ["Ga", 0.8333, 0.5, 0.4616], ["Ga", 0.0, 0.8333, 0.4616], ["Ga", 1.0, 0.3333, 0.4616], ["N", 0.0, 0.5, 0.447], ["N", 0.1667, 0.8333, 0.447], ["N", 0.0, 0.0, 0.447], ["N", 0.1667, 0.3333, 0.447], ["N", 0.3333, 0.6667, 0.447], ["N", 0.3333, 0.1667, 0.447], ["N", 0.5, 0.5, 0.447], ["N", 0.6667, 0.8333, 0.447], ["N", 0.5, 0.0, 0.447], ["N", 0.6667, 0.3333, 0.447], ["N", 0.8333, 0.6667, 0.447], ["N", 0.8333, 0.1667, 0.447], ["Ga", 0.0, 0.5, 0.4024], ["Ga", 0.1667, 0.8333, 0.4024], ["Ga", 0.0, 0.0, 0.4024], ["Ga", 0.1667, 0.3333, 0.4024], ["Ga", 0.3333, 0.6667, 0.4024], ["Ga", 0.3333, 0.1667, 0.4024], ["Ga", 0.5, 0.5, 0.4024], ["Ga", 0.6667, 0.8333, 0.4024], ["Ga", 0.5, 0.0, 0.4024], ["Ga", 0.6667, 0.3333, 0.4024], ["Ga", 0.8333, 0.6667, 0.4024], ["Ga", 0.8333, 0.1667, 0.4024], ["N", 0.1667, 0.6667, 0.3878], ["N", 0.3333, 1.0, 0.3878], ["N", 0.1667, 0.1667, 0.3878], ["N", 0.3333, 0.5, 0.3878], ["N", 0.5, 0.8333, 0.3878], ["N", 0.5, 0.3333, 0.3878], ["N", 0.6667, 0.6667, 0.3878], ["N", 0.8333, 1.0, 0.3878], ["N", 0.6667, 0.1667, 0.3878], ["N", 0.8333, 0.5, 0.3878], ["N", 0.0, 0.8333, 0.3878], ["N", 1.0, 0.3333, 0.3878], ["H", 0.3333, 1.0, 0.3646], ["H", 0.1667, 0.1667, 0.3646], ["H", 0.3333, 0.5, 0.3646], ["H", 0.5, 0.8333, 0.3646], ["H", 0.6667, 0.6667, 0.3646], ["H", 0.6667, 0.1667, 0.3646], ["H", 0.8333, 0.5, 0.3646], ["H", 0.0, 0.8333, 0.3646], ["H", 1.0, 0.3333, 0.3646], ["Ga", 0.9999, 0.4973, 0.9998], ["Ga", 0.1722, 0.8353, 0.0021], ["Ga", 0.0029, 0.998, 0.002], ["Ga", 0.1751, 0.3422, 0.9993], ["Ga", 0.3398, 0.6732, 0.998], ["Ga", 0.3365, 0.1678, 0.0016], ["Ga", 0.5043, 0.503, 0.9981], ["Ga", 0.6681, 0.8384, 0.9982], ["Ga", 0.5027, 0.0038, 0.0007], ["Ga", 0.6671, 0.3333, 0.0025], ["Ga", 0.8407, 0.6685, 0.9992], ["Ga", 0.841, 0.1678, 0.9997], ["N", 0.169, 0.6647, 0.0134], ["N", 0.3373, 0.0022, 0.0161], ["N", 0.1692, 0.1706, 0.0136], ["N", 0.3405, 0.5074, 0.0142], ["N", 0.5034, 0.8377, 0.0145], ["N", 0.5021, 0.3374, 0.0152], ["N", 0.6727, 0.6717, 0.0124], ["N", 0.8362, 0.9999, 0.0147], ["N", 0.6734, 0.1681, 0.0144], ["N", 0.8352, 0.5001, 0.015], ["N", 0.0042, 0.8328, 0.016], ["N", 0.0055, 0.3346, 0.0148], ["Ga", 0.1673, 0.6657, 0.0585], ["Ga", 0.3341, 0.0003, 0.0598], ["Ga", 0.1669, 0.1678, 0.0588], ["Ga", 0.3346, 0.5014, 0.0585], ["Ga", 0.5004, 0.8335, 0.0587], ["Ga", 0.5002, 0.3347, 0.0593], ["Ga", 0.6675, 0.6676, 0.0578], ["Ga", 0.8329, 0.9996, 0.059], ["Ga", 0.6678, 0.1665, 0.0591], ["Ga", 0.834, 0.5006, 0.0592], ["Ga", 0.0, 0.8326, 0.0597], ["Ga", 0.0008, 0.3334, 0.0589], ["N", 0.0, 0.5, 0.0737], ["N", 0.1667, 0.8333, 0.0737], ["N", 0.0, 0.0, 0.0737], ["N", 0.1667, 0.3333, 0.0737], ["N", 0.3333, 0.6667, 0.0737], ["N", 0.3333, 0.1667, 0.0737], ["N", 0.5, 0.5, 0.0737], ["N", 0.6667, 0.8333, 0.0737], ["N", 0.5, 0.0, 0.0737], ["N", 0.6667, 0.3333, 0.0737], ["N", 0.8333, 0.6667, 0.0737], ["N", 0.8333, 0.1667, 0.0737], ["Ga", 0.0, 0.5, 0.1183], ["Ga", 0.1667, 0.8333, 0.1183], ["Ga", 0.0, 0.0, 0.1183], ["Ga", 0.1667, 0.3333, 0.1183], ["Ga", 0.3333, 0.6667, 0.1183], ["Ga", 0.3333, 0.1667, 0.1183], ["Ga", 0.5, 0.5, 0.1183], ["Ga", 0.6667, 0.8333, 0.1183], ["Ga", 0.5, 0.0, 0.1183], ["Ga", 0.6667, 0.3333, 0.1183], ["Ga", 0.8333, 0.6667, 0.1183], ["Ga", 0.8333, 0.1667, 0.1183], ["N", 0.1667, 0.6667, 0.1329], ["N", 0.3333, 1.0, 0.1329], ["N", 0.1667, 0.1667, 0.1329], ["N", 0.3333, 0.5, 0.1329], ["N", 0.5, 0.8333, 0.1329], ["N", 0.5, 0.3333, 0.1329], ["N", 0.6667, 0.6667, 0.1329], ["N", 0.8333, 1.0, 0.1329], ["N", 0.6667, 0.1667, 0.1329], ["N", 0.8333, 0.5, 0.1329], ["N", 0.0, 0.8333, 0.1329], ["N", 1.0, 0.3333, 0.1329], ["Ga", 0.1667, 0.6667, 0.1774], ["Ga", 0.3333, 1.0, 0.1774], ["Ga", 0.1667, 0.1667, 0.1774], ["Ga", 0.3333, 0.5, 0.1774], ["Ga", 0.5, 0.8333, 0.1774], ["Ga", 0.5, 0.3333, 0.1774], ["Ga", 0.6667, 0.6667, 0.1774], ["Ga", 0.8333, 1.0, 0.1774], ["Ga", 0.6667, 0.1667, 0.1774], ["Ga", 0.8333, 0.5, 0.1774], ["Ga", 0.0, 0.8333, 0.1774], ["Ga", 1.0, 0.3333, 0.1774], ["N", 0.0, 0.5, 0.192], ["N", 0.1667, 0.8333, 0.192], ["N", 0.0, 0.0, 0.192], ["N", 0.1667, 0.3333, 0.192], ["N", 0.3333, 0.6667, 0.192], ["N", 0.3333, 0.1667, 0.192], ["N", 0.5, 0.5, 0.192], ["N", 0.6667, 0.8333, 0.192], ["N", 0.5, 0.0, 0.192], ["N", 0.6667, 0.3333, 0.192], ["N", 0.8333, 0.6667, 0.192], ["N", 0.8333, 0.1667, 0.192], ["Ga", 0.0, 0.5, 0.2366], ["Ga", 0.1667, 0.8333, 0.2366], ["Ga", 0.0, 0.0, 0.2366], ["Ga", 0.1667, 0.3333, 0.2366], ["Ga", 0.3333, 0.6667, 0.2366], ["Ga", 0.3333, 0.1667, 0.2366], ["Ga", 0.5, 0.5, 0.2366], ["Ga", 0.6667, 0.8333, 0.2366], ["Ga", 0.5, 0.0, 0.2366], ["Ga", 0.6667, 0.3333, 0.2366], ["Ga", 0.8333, 0.6667, 0.2366], ["Ga", 0.8333, 0.1667, 0.2366], ["N", 0.1667, 0.6667, 0.2512], ["N", 0.3333, 1.0, 0.2512], ["N", 0.1667, 0.1667, 0.2512], ["N", 0.3333, 0.5, 0.2512], ["N", 0.5, 0.8333, 0.2512], ["N", 0.5, 0.3333, 0.2512], ["N", 0.6667, 0.6667, 0.2512], ["N", 0.8333, 1.0, 0.2512], ["N", 0.6667, 0.1667, 0.2512], ["N", 0.8333, 0.5, 0.2512], ["N", 0.0, 0.8333, 0.2512], ["N", 1.0, 0.3333, 0.2512], ["H", 0.3333, 1.0, 0.2744], ["H", 0.1667, 0.1667, 0.2744], ["H", 0.3333, 0.5, 0.2744], ["H", 0.5, 0.8333, 0.2744], ["H", 0.6667, 0.6667, 0.2744], ["H", 0.6667, 0.1667, 0.2744], ["H", 0.8333, 0.5, 0.2744], ["H", 0.0, 0.8333, 0.2744], ["H", 1.0, 0.3333, 0.2744], ["O", 0.9869, 0.4992, 0.6812], ["O", 0.1619, 0.5041, 0.7279], ["O", 0.3681, 0.4203, 0.891], ["Zr", 0.4252, 0.6587, 0.8233], ["Zr", 0.8129, 0.4779, 0.7083], ["Zr", 0.1991, 0.9971, 0.7148], ["O", 0.3991, 0.225, 0.9033], ["O", 0.8034, 0.2927, 0.7233], ["O", 0.7119, 0.1793, 0.8379], ["O", 0.1001, 0.2848, 0.8644], ["O", 0.1491, 0.9852, 0.9054], ["O", 0.8257, 0.6608, 0.6837], ["O", 0.6958, 0.6176, 0.8501], ["O", 0.243, 0.6049, 0.8477], ["O", 0.1743, 0.7746, 0.793], ["O", 0.1688, 0.5192, 0.9084], ["Zr", 0.0028, 0.3186, 0.7083], ["Zr", 0.7047, 0.1782, 0.8826], ["O", 0.9658, 0.4536, 0.9585], ["O", 0.4953, 0.5087, 0.9565], ["O", 0.4619, 0.6836, 0.7329], ["Zr", 0.2061, 0.1902, 0.8849], ["O", 0.3254, 0.4481, 0.8133], ["Zr", 0.6714, 0.5434, 0.7737], ["O", 0.503, 0.0234, 0.9585], ["Ta", 0.4933, 0.1749, 0.9346], ["Zr", 0.6774, 0.0792, 0.7125], ["O", 0.8487, 0.1635, 0.68], ["Zr", 0.3427, 0.5195, 0.7079], ["O", 0.6064, 0.8009, 0.8414], ["Zr", 0.1538, 0.6748, 0.7103], ["O", 0.3021, 0.6578, 0.6807], ["O", 0.8824, 0.3478, 0.9022], ["O", 0.194, 0.3871, 0.9576], ["Zr", 0.6086, 0.8185, 0.7591], ["O", 0.2541, 0.8597, 0.7347], ["Zr", 0.8221, 0.4758, 0.9322], ["O", 0.6703, 0.8792, 0.9567], ["O", 0.5602, 0.9818, 0.7511], ["Zr", 0.6237, 0.263, 0.811], ["O", 0.4288, 0.0973, 0.7987], ["O", 0.3055, 0.8013, 0.8961], ["Ta", 0.1589, 0.6472, 0.8822], ["O", 0.2636, 0.1724, 0.8428], ["O", 0.6381, 0.4321, 0.733], ["Zr", 0.3746, 0.5423, 0.9297], ["Ta", 0.8248, 0.8254, 0.705], ["O", 0.159, 0.8347, 0.6821], ["O", 0.4347, 0.7896, 0.7913], ["Zr", 0.5525, 0.4186, 0.8825], ["O", 0.4666, 0.4674, 0.68], ["O", 0.033, 0.1567, 0.9144], ["O", 0.31, 0.1617, 0.6811], ["O", 0.0171, 0.4532, 0.808], ["Zr", 0.876, 0.7111, 0.8753], ["O", 0.6905, 0.8169, 0.6779], ["O", 0.0091, 0.1955, 0.7385], ["O", 0.6478, 0.313, 0.906], ["O", 0.9961, 0.9113, 0.7337], ["O", 0.8779, 0.6579, 0.9583], ["O", 0.9874, 0.9564, 0.9605], ["O", 0.4105, 0.1415, 0.7293], ["O", 0.8044, 0.9267, 0.7896], ["Zr", 0.1221, 0.3656, 0.8249], ["Zr", 0.3044, 0.2235, 0.7995], ["O", 0.9115, 0.8777, 0.8482], ["O", 0.5005, 0.7126, 0.9055], ["O", 0.6544, 0.3258, 0.9599], ["Ta", 0.0482, 0.8504, 0.9345], ["O", 0.356, 0.1653, 0.9605], ["O", 0.1958, 0.0775, 0.7654], ["O", 0.5089, 0.3654, 0.7909], ["Ta", 0.4663, 0.3091, 0.7085], ["Zr", 0.5043, 0.873, 0.9249], ["O", 0.9893, 0.9654, 0.6809], ["O", 0.5112, 0.0535, 0.9027], ["O", 0.5384, 0.0133, 0.6812], ["O", 0.7217, 0.7065, 0.7398], ["O", 0.8456, 0.6963, 0.798], ["Zr", 0.8477, 0.9858, 0.9302], ["O", 0.097, 0.2006, 0.7987], ["O", 0.5853, 0.6599, 0.7928], ["O", 0.9716, 0.607, 0.7345], ["Zr", 0.3593, 0.9171, 0.7756], ["O", 0.7745, 0.4407, 0.7905], ["O", 0.7193, 0.0179, 0.9022], ["Zr", 0.99, 0.6149, 0.8041], ["O", 0.5774, 0.3227, 0.8482], ["O", 0.3717, 0.704, 0.9562], ["Ta", 0.7572, 0.7902, 0.8229], ["O", 0.8754, 0.8339, 0.9102], ["O", 0.7644, 0.9543, 0.7279], ["Zr", 0.9938, 0.0507, 0.7657], ["O", 0.8795, 0.1647, 0.9584], ["O", 0.01, 0.6523, 0.8509], ["O", 0.6323, 0.3374, 0.6801], ["O", 0.0115, 0.6759, 0.9081], ["O", 0.7323, 0.5594, 0.9036], ["Zr", 0.0216, 0.3259, 0.9306], ["O", 0.3615, 0.3675, 0.7319], ["O", 0.1632, 0.352, 0.6804], ["O", 0.1791, 0.8505, 0.9605]]}, "definitions": "The barrier for holes is the channel's valence edge less the insulator's, and that for electrons is the insulator's conduction edge less the channel's. By our own rule, the glass's valence edge passes over one filled level for every 20 anions, which in oxides usually puts it 0.2 to 0.7 eV under the highest, and with nitrogen can put it further. Its conduction edge passes over up to as many empty levels that are spread over fewer than ten atoms.", "run_times": ["r²SCAN and HSE06 on the channel's crystal (4 atoms): 11 s on 16 vCPUs (Intel Xeon).", "melt, quench and vibrations of the glass with PET-MAD, 6 runs (93 atoms): 1,764 to 1,951 s each on 4 vCPUs (AMD EPYC).", "r²SCAN relaxation of the glass in the DFT code, 6 runs (93 atoms): 109 to 373 s each on 16 vCPUs (AMD EPYC, Intel Xeon).", "levels of the glass in the DFT code, once with HSE06 and twice with dielectric-dependent PBE0, 6 runs (93 atoms): 173 to 375 s each on 16 vCPUs (AMD EPYC).", "melt and quench of the insulator on the channel with PET-MAD, 10 runs (270 atoms): 795 to 1,571 s each on 16 vCPUs (AMD EPYC, Intel Xeon).", "r²SCAN relaxation of the stack in the DFT code, 10 runs (360 atoms): 371 to 1,158 s each on 16 vCPUs (AMD EPYC, Intel Xeon)."]}